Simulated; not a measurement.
{"what": "The passage of one Ti atom through monolayer GaS with one S vacancy in the upper face.", "series": ["Metals through monolayer GaS with one S vacancy in the upper face (the metal changes)", "Ti through openings in monolayer GaS (the opening changes)", "Ti through sheets with one chalcogen vacancy in the upper face (the sheet changes)"], "method": "Plane-wave PAW DFT in our DFT code, with a smooth cutoff about 360 eV, Gaussian smearing of 0.01 eV, a dipole correction and a search for lower electronic states at each minimum and top. Structures, and every value that names no other method, are from r²SCAN+rVV10 on Γ alone, at its own lattice constant. The values of HSE06+rVV10, rev-vdW-DF2, RPBE are single points at those structures, and not their own minima or saddles. HSE06's rVV10 has our DFT code's own fitted damping. RPBE has no dispersion. Each value under energies includes the change that r²SCAN+rVV10 gave on a Γ-centred 3×3 k-mesh. The periodic cell is neutral, with one guest, and the sheet free-standing, with no substrate, metal film or field. Energies are static, with no zero-point or thermal terms, and with collinear spin and no spin–orbit coupling.", "search": "The learned potential PET-MAD-S 1.6 proposed the structures: it dropped the atom on up to ten spots of each face (or of one, where they're alike) and put it at 16 random places in the sheet, all within 2.7 Å of the defect's middle, and relaxed 8 ways through, of which 2 had their minima relaxed in DFT. The minima and tops given here were then relaxed in r²SCAN+rVV10, with every atom free and the cell fixed, the tops by a climbing elastic band. The atom was also dropped into the widest channel in r²SCAN+rVV10 itself. The path is the lowest over all those hops, which may be joined through copies by symmetry. Hops that looked far lower than the highest weren't climbed. No path was tried on which the atom stays behind in place of one of the sheet's, so a lower route may exist.", "lab_check": "The barriers are unchecked, as we found no measured one for a metal's passage through a known opening. Against related measurements, mostly on supported sheets or bulk crystals, r²SCAN+rVV10 missed two of our marks. Taking a top under the free atom's energy plus 0.3 eV as passable, it gave 4 of 5 reported outcomes (3 of them inferred with DFT's help), but not the only one that was blocked, Au at bilayer silica. For K on graphene it gave a binding 46% (0.46 eV) stronger, and a height just over 7% lower, than those on graphite, against marks of 25% and 7%. It met our marks on 6 bond lengths in graphene's holes (1.2% off on average; 4 are EXAFS fits of N-doped carbon powders) and on adatoms' sites and magnetism (5 of 6 right, but not Co's site).", "known_errors": "The search can miss a lower path or minimum. A second one, with other random starts and twice the effort, moved 5 of 58 random cases' barriers by over 0.1 eV: one down by 0.4 eV (53%), and four up by 8 to 14%. Another learned potential led DFT to a barrier over 0.1 eV lower in 2 of 27 (by 4 to 5%), and to such a deeper minimum in 1 of 28 (by 7% of its binding). Cells about twice as large moved 10 barriers by 0.05 eV on average (1.5% of their mean, but 45% of the smallest), and their binding energies by up to 7%, though the cases that depend most on the k-mesh weren't among them. In 4 cases VASP, on the same structures, differed by up to 0.02 eV in the barrier (at most 8%) and up to 0.13 eV in the binding energy (29% of that one).", "definitions": "A minimum counts if the guest has pulled none of the sheet's atoms from its place and lies within 3.5 Å of the defect's axis, or else only where no other was found. A landing is the lowest such one that an atom dropped from that side relaxed into, which can lie within the sheet, or at which the proposed paths stopped at over 2.8 Å from the middle on that side, if the way from there has the same top. A barrier is the path's top over that landing, so it leaves out the energy to get away again afterwards. The binding energy is the free atom's and the empty sheet's, less that of the deepest minimum that counts, which needn't lie on the path. A height is over the sheet's middle plane, as that lies about the atom. The solid metal is hcp Ti. An atom is out of its place if it has lost over half of its bonds or, except at a landing, if the guest has taken its site. Such exchanges weren't searched for, and can lie much deeper.", "empty_sheet": {"cell": "Ga32S31", "unstrained_lattice_constant_A": 3.577, "faces_are_alike": false, "widest_straight_channel_radius_to_the_nuclei_A": 1.96, "cell_moment_muB": {"r²SCAN+rVV10": 0.0, "HSE06+rVV10": 0.0, "rev-vdW-DF2": 0.0, "RPBE": 0.0}, "highest_filled_and_lowest_empty_level_from_the_upper_vacuum_eV": {"r²SCAN+rVV10": [-6.12, -4.05], "HSE06+rVV10": [-6.36, -3.89]}, "about": "This is the lowest form that was found from starts near the plain cut. One whose atoms have hopped to other sites could be lower.", "largest_move_as_the_opening_relaxed_A": 0.27}, "free_atom_moment_muB": {"r²SCAN+rVV10": 4.0, "HSE06+rVV10": 2.0, "rev-vdW-DF2": 3.47, "RPBE": 3.67}, "outcome": "A trap lies on the path, out of which the atom has to climb about 2.6 eV in r²SCAN+rVV10, more than the barrier from above. On the way from below the atom meets a trap, out of which it has to climb about 2.4 eV in r²SCAN+rVV10, more than the barrier from that side. In r²SCAN+rVV10 the opening holds the atom 2.9 eV more tightly than the perfect sheet does, so getting away costs more than passing.", "energies": {"barrier_from_above_eV": {"r²SCAN+rVV10": 1.49, "HSE06+rVV10": 1.31, "rev-vdW-DF2": 1.36, "RPBE": 1.38}, "barrier_from_below_eV": {"r²SCAN+rVV10": 0.38, "HSE06+rVV10": 0.38, "rev-vdW-DF2": 0.37, "RPBE": 0.38}, "binding_energy_eV": {"r²SCAN+rVV10": 4.13, "HSE06+rVV10": 3.86, "rev-vdW-DF2": 4.64, "RPBE": 3.95}, "top_over_the_free_atom_eV": {"r²SCAN+rVV10": -2.13, "HSE06+rVV10": -2.15, "rev-vdW-DF2": -2.39, "RPBE": -1.78}, "top_over_the_deepest_minimum_eV": {"r²SCAN+rVV10": 2.0, "HSE06+rVV10": 1.71, "rev-vdW-DF2": 2.25, "RPBE": 2.16}, "deepest_minimum_over_the_solid_metal_eV": {"r²SCAN+rVV10": 0.74}, "top_over_the_solid_metal_eV": {"r²SCAN+rVV10": 2.74}, "deepest_minimum_over_an_adatom_on_the_perfect_sheet_eV": {"r²SCAN+rVV10": -2.92, "HSE06+rVV10": -2.71, "rev-vdW-DF2": -3.22, "RPBE": -2.99}, "top_over_an_adatom_on_the_perfect_sheet_eV": {"r²SCAN+rVV10": -0.92, "HSE06+rVV10": -1.01, "rev-vdW-DF2": -0.97, "RPBE": -0.82}}, "agreement": {"barrier_from_above": "The 4 functionals span 0.18 eV (12% of r²SCAN+rVV10's value), and agree on the sign.", "binding_energy": "The 4 functionals span 0.78 eV (19% of r²SCAN+rVV10's value), and agree on the sign.", "top_over_the_free_atom": "The 4 functionals span 0.61 eV (29% of r²SCAN+rVV10's value), and agree on the sign."}, "landing_from_above": {"height_A": 2.84, "nearest_neighbours_A": {"S": [2.54, 2.54], "Ga": [2.55, 2.55, 2.94]}, "guest_hirshfeld_moment_muB": 1.7, "guest_bader_charge_e": 1.13, "largest_move_of_a_sheet_atom_A": 0.4, "cell_moment_muB": {"r²SCAN+rVV10": 2.0, "HSE06+rVV10": 2.0, "rev-vdW-DF2": 2.0, "RPBE": 2.0}, "highest_filled_and_lowest_empty_level_from_the_upper_vacuum_eV": {"r²SCAN+rVV10": [-5.11, -3.98], "HSE06+rVV10": [-5.28, -3.74]}}, "landing_from_below": {"height_A": -3.67, "nearest_neighbours_A": {"S": [2.4, 2.44, 2.44]}, "guest_hirshfeld_moment_muB": 1.82, "guest_bader_charge_e": 1.33, "sheet_bonds_opened": ["Ga–S from 2.37 to 3.06 Å"], "sheet_bonds_made": ["Ga–Ga from 3.12 to 2.48 Å", "Ga–Ga from 3.12 to 2.52 Å"], "largest_move_of_a_sheet_atom_A": 0.78, "cell_moment_muB": {"r²SCAN+rVV10": 2.0, "HSE06+rVV10": 2.0, "rev-vdW-DF2": 2.0, "RPBE": 2.0}, "highest_filled_and_lowest_empty_level_from_the_upper_vacuum_eV": {"r²SCAN+rVV10": [-5.34, -4.7], "HSE06+rVV10": [-5.57, -4.32]}}, "deepest_minimum": {"height_A": 0.06, "nearest_neighbours_A": {"Ga": [2.47, 2.47, 2.47, 2.55, 2.55, 2.55], "S": [2.61]}, "guest_hirshfeld_moment_muB": 0.0, "guest_bader_charge_e": 1.17, "sheet_bonds_opened": ["Ga–Ga from 2.47 to 3.00 Å", "Ga–Ga from 2.47 to 3.00 Å", "Ga–Ga from 2.47 to 3.00 Å"], "largest_move_of_a_sheet_atom_A": 0.35, "cell_moment_muB": {"r²SCAN+rVV10": 0.0, "HSE06+rVV10": 0.0, "rev-vdW-DF2": 0.0, "RPBE": 0.0}, "highest_filled_and_lowest_empty_level_from_the_upper_vacuum_eV": {"r²SCAN+rVV10": [-5.71, -4.42], "HSE06+rVV10": [-6.04, -4.13]}}, "top_of_the_path": {"height_A": -3.74, "nearest_neighbours_A": {"S": [2.35, 2.38], "Ga": [3.0]}, "guest_hirshfeld_moment_muB": 1.88, "guest_bader_charge_e": 1.33, "sheet_bonds_opened": ["Ga–S from 2.37 to 3.10 Å"], "sheet_bonds_made": ["Ga–Ga from 3.12 to 2.46 Å", "Ga–Ga from 3.12 to 2.52 Å"], "largest_move_of_a_sheet_atom_A": 0.94, "cell_moment_muB": {"r²SCAN+rVV10": 2.0, "HSE06+rVV10": 2.0, "rev-vdW-DF2": 2.0, "RPBE": 2.0}, "highest_filled_and_lowest_empty_level_from_the_upper_vacuum_eV": {"r²SCAN+rVV10": [-5.42, -5.05], "HSE06+rVV10": [-5.65, -4.66]}, "energy_of_bending_the_sheet_alone_eV": 2.81}, "lower_minimum_with_an_atom_of_the_sheet_out_of_its_place": {"under_the_deepest_that_counts_eV": 0.55, "height_A": -1.42, "from_the_axis_A": 2.14, "nearest_neighbours_A": {"S": [2.3, 2.3, 2.37], "Ga": [2.48, 2.77]}, "sheet_bonds_opened": ["Ga–S from 2.33 to 4.06 Å", "Ga–S from 2.37 to 3.82 Å", "Ga–S from 2.37 to 3.82 Å", "Ga–S from 2.33 to 3.82 Å", "Ga–S from 2.33 to 3.82 Å"], "sheet_bonds_made": ["Ga–Ga from 3.12 to 2.41 Å", "Ga–Ga from 3.12 to 2.41 Å", "Ga–S from 4.06 to 2.33 Å", "Ga–S from 4.06 to 2.33 Å"]}, "path": {"about": "From above to below, in r²SCAN+rVV10, without the finer mesh. Energies count from the landing from above, and the images' include the smearing's entropy.", "steps": [{"minimum_eV": 0.0, "height_A": 2.84, "nearest_neighbours_A": {"S": [2.54, 2.54], "Ga": [2.55, 2.55, 2.94]}}, {"hop": "climbed", "top_eV": 1.12, "images_height_A": [2.84, 2.65, 2.07, 1.37, 0.9, 0.7, 0.21, 0.07, 0.06], "images_eV": [0.0, 0.32, 1.12, 0.78, 0.6, 0.58, 0.67, -0.05, -0.52], "images_cell_moment_muB": [2.0, 2.0, 2.0, 2.0, 2.0, 2.0, 0.0, 0.0, 0.0], "its_dips_relaxed": [{"minimum_eV": 0.5, "height_A": 0.77, "nearest_neighbours_A": {"Ga": [2.37, 2.37, 2.69, 2.69, 2.7], "S": [2.71, 2.71]}}]}, {"minimum_eV": -0.52, "height_A": 0.06, "nearest_neighbours_A": {"Ga": [2.47, 2.47, 2.47, 2.55, 2.55, 2.55], "S": [2.61]}}, {"hop": "climbed", "top_eV": 1.34, "images_height_A": [0.06, -0.11, -0.38, -0.43, -1.04, -1.56, -1.57, -1.51, -1.42], "images_eV": [-0.52, 0.52, 1.34, 0.58, 1.1, 0.41, 0.55, -0.24, -1.07], "images_cell_moment_muB": [0, 0, 0, 0, 0, 0, 0, 0, 0], "its_dips_relaxed": [{"minimum_eV": 0.44, "height_A": -0.39, "nearest_neighbours_A": {"Ga": [2.4, 2.4, 2.57, 2.58, 2.63, 2.63], "S": [2.41]}}, {"minimum_eV": 0.37, "height_A": -1.62, "nearest_neighbours_A": {"S": [2.34, 2.35, 2.35], "Ga": [2.5, 2.5]}}]}, {"minimum_eV": -1.07, "height_A": -1.42, "nearest_neighbours_A": {"S": [2.3, 2.3, 2.37], "Ga": [2.48, 2.77]}}, {"hop": "climbed", "top_eV": 1.07, "images_height_A": [-1.42, -1.46, -1.49, -1.44, -1.81, -2.66, -3.33, -2.76, -1.96], "images_eV": [-1.07, 0.09, 0.39, -0.94, -0.01, 1.13, 1.03, 0.46, -0.22], "images_cell_moment_muB": [0.0, 0.0, 0.0, 0.0, 0.0, 0.0, 0.0, 0.0, 0.0], "its_dips_relaxed": [{"minimum_eV": -1.07, "height_A": -1.42, "nearest_neighbours_A": {"S": [2.3, 2.3, 2.37], "Ga": [2.48, 2.77]}}]}, {"minimum_eV": -0.22, "height_A": -1.96, "nearest_neighbours_A": {"S": [2.27, 2.32, 2.32], "Ga": [2.53]}}, {"hop": "climbed", "top_eV": 1.51, "images_height_A": [-1.96, -2.39, -1.89, -1.72, -3.03, -3.51, -3.74, -3.67], "images_eV": [-0.22, 0.64, 0.46, -0.39, 0.88, 1.23, 1.51, 1.11], "images_cell_moment_muB": [0.0, 2.0, 0.0, 2.0, 2.0, 2.0, 2.0, 2.0], "its_dips_relaxed": [{"minimum_eV": -1.07, "height_A": -1.42, "nearest_neighbours_A": {"S": [2.3, 2.3, 2.37], "Ga": [2.48, 2.77]}}]}, {"minimum_eV": 1.11, "height_A": -3.67, "nearest_neighbours_A": {"S": [2.4, 2.44, 2.44]}}], "crosses_this_far_from_the_axis_A": 0.0}, "structures": {"about": "Cartesian positions in Å, from r²SCAN+rVV10, of the guest and of 24 of the sheet's atoms about its way.", "cell": [[14.308, 0.0, 0.0], [-7.154, 12.391, 0.0], [0.0, 0.0, 19.0]], "empty": ["Ga -1.56 0.90 1.17", "Ga -1.74 1.00 -1.29", "S 0.00 0.00 -2.47", "S -1.74 2.99 2.26", "S -1.79 3.10 -2.29", "Ga 0.00 -1.80 1.17", "Ga 0.00 -2.01 -1.29", "S 1.72 -3.00 2.26", "S 1.79 -3.10 -2.29", "Ga 1.56 0.90 1.17", "Ga 1.74 1.00 -1.29", "S 3.46 0.01 2.26", "S 3.58 0.00 -2.29", "Ga 0.00 4.12 1.22", "Ga 0.00 4.14 -1.22", "S 1.74 2.99 2.26", "S 1.79 3.10 -2.29", "Ga 3.57 -2.06 1.22", "Ga 3.59 -2.07 -1.22", "Ga 5.32 1.03 1.24", "S -3.46 0.01 2.26", "S -3.58 0.00 -2.29", "S -1.72 -3.00 2.26", "S -1.79 -3.10 -2.29"], "landing_from_above": ["Ti 0.99 -0.57 2.76", "Ga -1.25 0.72 1.35", "Ga -1.67 0.96 -1.10", "S 0.03 -0.02 -2.41", "S -1.69 3.00 2.28", "S -1.76 3.05 -2.20", "Ga -0.30 -1.96 1.05", "Ga -0.04 -2.10 -1.37", "S 1.70 -2.96 2.28", "S 1.80 -3.13 -2.35", "Ga 1.55 1.24 1.05", "Ga 1.80 1.09 -1.37", "S 3.42 0.01 2.28", "S 3.61 0.00 -2.35", "Ga 0.00 4.17 1.24", "Ga 0.02 4.15 -1.21", "S 1.82 3.18 2.29", "S 1.79 3.17 -2.40", "Ga 3.54 -2.04 1.18", "Ga 3.55 -2.05 -1.26", "Ga 5.35 1.07 1.23", "S -3.44 -0.03 2.28", "S -3.52 0.00 -2.20", "S -1.84 -3.17 2.29", "S -1.85 -3.13 -2.40"], "landing_from_below": ["Ti 1.80 -0.99 -3.54", "Ga -1.58 1.21 1.12", "Ga -2.07 1.20 -1.30", "S -0.07 -0.06 -2.36", "S -1.87 3.21 2.26", "S -1.80 3.20 -2.48", "Ga 0.30 -1.79 1.40", "Ga -0.11 -2.10 -1.06", "S 1.89 -3.17 2.40", "S 1.83 -3.04 -2.21", "Ga 0.83 0.68 1.32", "Ga 1.58 1.04 -0.96", "S 3.61 -0.02 2.38", "S 3.49 -0.02 -2.06", "Ga 0.00 4.11 1.23", "Ga -0.05 4.13 -1.22", "S 1.66 2.91 2.25", "S 1.75 3.02 -2.23", "Ga 3.69 -2.05 1.46", "Ga 3.67 -2.13 -0.98", "Ga 5.34 0.96 1.33", "S -3.40 0.08 2.17", "S -3.66 -0.02 -2.50", "S -1.64 -2.99 2.23", "S -1.78 -3.14 -2.36"], "deepest_minimum": ["Ti 0.00 0.00 -0.08", "Ga -1.65 0.95 1.50", "Ga -1.85 1.07 -1.48", "S 0.00 0.00 -2.69", "S -1.80 3.13 2.37", "S -1.81 3.18 -2.39", "Ga 0.00 -1.90 1.50", "Ga 0.00 -2.13 -1.48", "S 1.81 -3.12 2.37", "S 1.85 -3.16 -2.39", "Ga 1.65 0.95 1.50", "Ga 1.85 1.07 -1.48", "S 3.61 0.00 2.37", "S 3.66 -0.02 -2.39", "Ga 0.00 4.08 1.25", "Ga 0.00 4.10 -1.22", "S 1.80 3.13 2.37", "S 1.81 3.18 -2.39", "Ga 3.54 -2.04 1.25", "Ga 3.55 -2.05 -1.22", "Ga 5.34 1.03 1.23", "S -3.61 0.00 2.38", "S -3.66 -0.02 -2.39", "S -1.81 -3.12 2.38", "S -1.85 -3.16 -2.39"], "top_of_the_path": ["Ti 1.81 0.00 -3.54", "Ga -1.64 1.24 1.17", "Ga -2.06 1.21 -1.26", "S -0.11 -0.05 -2.20", "S -1.88 3.26 2.27", "S -1.82 3.19 -2.47", "Ga 0.29 -1.86 1.37", "Ga -0.01 -2.18 -1.09", "S 1.89 -3.17 2.41", "S 1.84 -2.95 -2.39", "Ga 0.72 0.62 1.47", "Ga 1.59 1.06 -0.75", "S 3.62 -0.04 2.33", "S 3.51 0.00 -1.88", "Ga 0.01 4.10 1.23", "Ga -0.05 4.10 -1.24", "S 1.66 2.91 2.30", "S 1.75 2.88 -2.25", "Ga 3.68 -2.08 1.41", "Ga 3.62 -2.21 -1.04", "Ga 5.37 0.97 1.37", "S -3.43 0.08 2.21", "S -3.64 -0.01 -2.47", "S -1.65 -3.01 2.23", "S -1.77 -3.13 -2.34"]}, "run_times": ["relaxation with r²SCAN+rVV10 in our DFT code (4 atoms): 8 s on 8 vCPUs (AMD EPYC).", "starting structures, relaxed by the learned potential PET-MAD-S 1.6 (63 atoms): 28 s on 4 vCPUs (AMD EPYC).", "r²SCAN+rVV10 relaxations in our DFT code, with searches for lower electronic states, 33 runs (63 to 64 atoms): 27 to 585 s each on 16 vCPUs (AMD EPYC).", "a search for resting places and paths, by the learned potential PET-MAD-S 1.6 (64 atoms): 884 s on 8 vCPUs (AMD EPYC).", "r²SCAN+rVV10 climbing elastic band in our DFT code, with a search for lower electronic states at its top, 11 runs (64 atoms): 291 to 1,718 s each on 16 vCPUs (AMD EPYC).", "single points in our DFT code, with searches for lower electronic states, by r²SCAN+rVV10, rev-vdW-DF2, RPBE, 6 runs (1 to 64 atoms): 187 to 483 s each on 16 vCPUs (AMD EPYC).", "HSE06+rVV10 single point in our DFT code, started from r²SCAN+rVV10's, with searches for lower electronic states, 5 runs (63 to 64 atoms): 15 to 28 s each on one H200.", "single points in our DFT code, with searches for lower electronic states, by r²SCAN+rVV10 (63 atoms): 106 s on 16 vCPUs (AMD EPYC).", "HSE06+rVV10 single point in our DFT code, started from r²SCAN+rVV10's, with searches for lower electronic states (1 atoms): 19 s on one H100.", "r²SCAN+rVV10 single points of the free atom in our DFT code, from 2 starts of its spin, with searches for lower electronic states (1 atoms): 223 s on 8 vCPUs (Intel Xeon).", "rev-vdW-DF2 single points of the free atom in our DFT code, from 2 starts of its spin, with searches for lower electronic states (1 atoms): 129 s on 8 vCPUs (Intel Xeon).", "RPBE single points of the free atom in our DFT code, from 2 starts of its spin, with searches for lower electronic states (1 atoms): 143 s on 8 vCPUs (Intel Xeon).", "HSE06+rVV10 single points of the free atom in our DFT code, from 2 starts of its spin, with searches for lower electronic states (1 atoms): 151 s on 8 vCPUs (AMD EPYC).", "r²SCAN+rVV10 relaxation of the solid metal in our DFT code (2 atoms): 10 s on 8 vCPUs (AMD EPYC)."]}